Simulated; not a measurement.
{"formula": "CaZn(CO3)2", "space_group": "R-3", "property": "point defect", "of": {"defect": "Ca on Zn's site"}, "method": {"name": "r²SCAN supercell at one k-point, searched from several starting structures in PBEsol, corrected for its size, and set against HSE06's band edges", "program": "VASP 6.6.1, with our DFT code for the band edges and the permittivity, and pydefect 0.10.1 for the correction"}, "notes": ["Charges from +2 to −2 were calculated, in a supercell of 80 atoms whose images lie 9.6 Å apart. There, at one mean-value k-point, away from Γ, VASP relaxed 14 defect structures with PBEsol, and then, with r²SCAN, the best at each charge that the defect held. A relaxation stops, often at its first step in the second functional, once it is predicted to gain under 4 meV more in the first or 8 meV in the second, and that gain is counted. One that runs out of steps may have up to 50 meV left. The size correction (after Kumagai and Oba) uses a static permittivity of 8.0 to 9.9 by axis.", "O₂ is taken as no richer than at 1000 K and 1 bar, and all else is at 0 K.", "An electron that might trap itself beside it wasn't sought. Only the nearest neighbours are listed, so longer bonds may be left out. HSE06 often makes so wide a gap too narrow, by a few tenths of an eV or, in the widest, by over 2 eV, so levels may lie further from one edge or both than is given, and one just inside the true gap may be missed. The edges' error also passes into the formation energies of charged states, and of those with a shallow or localised carrier.", "The remaining notes are on the crystal's structure and ground state.", "The gap in r²SCAN is typically 20 to 30% too narrow, by our tests."], "caution": "Some of these results are doubtful; see the notes after them.", "values": {"host_band_gap_eV": 6.18, "stable_charges": [0], "further_charges_may_be_stable": true, "transition_levels": [], "formation_energy_with_fermi_level_at_valence_band_top_eV": {"0": 0.42}, "formation_energy_with_fermi_level_in_mid_gap_eV": 0.42, "growth_for_these_energies": {"favours_the_defect": "most", "chemical_potentials_from_elements_at_0_K_eV": {"Ca": -6.47, "Zn": -2.17}, "in_equilibrium_with": ["solid CaCO₃ from the Materials Project", "solid ZnCO₃ from the Materials Project"]}}, "structure": {"cell": {"a": 4.812, "c": 16.017}, "sites": [["Ca", "3a", 0, 0, 0], ["Zn", "3b", 0, 0, 0.5], ["C", "6c", 0, 0, 0.2423], ["O", "18f", 0.0275, 0.2799, 0.2436]], "relaxed_in": "r²SCAN", "starting_structure": "a calculated one from the Materials Project"}, "ground_state": {"method": "r²SCAN", "program": "our DFT code", "energy_above_hull_meV_per_atom": 1, "magnetic_order": "none"}, "notes_on_the_results": {"notes": ["Aligned by the mean electrostatic potential, HSE06's valence-band top lies 0.94 eV below r²SCAN's, and its conduction-band bottom 0.48 eV above r²SCAN's, whose gap is 4.75 eV with the supercell's settings. Unless it is said below, a deep level stays put while those edges move, so its depth changes by that edge's shift.", "It isn't clear whether one of its orbitals shifts with a band edge from r²SCAN to HSE06, which leaves its acceptor level unsettled.", "At a charge of 0, it has 6 O at 2.30 Å, where Zn had 6 O at 2.10 Å. At a charge of +1 the defect has the localised hole. 34% of its orbital is on one O, with 54% in all on two more O nearby. The first O's bond to C, of 1.29 Å, shortens by 0.02 Å, its bond to Zn, of 2.09 Å, lengthens by 0.23 Å, and its bond to Ca, of 2.36 Å, lengthens by 0.11 Å.", "The following capture's numbers are only for information, and aren't settled, since the energy of one of its two charges isn't. At a charge of +1 the defect can capture an electron from the conduction-band bottom, which frees 5.38 eV. The atoms then move, by 2.8 amu^½ Å in mass-weighted distance, and give 1.09 eV to phonons, so the emission peaks at 4.30 eV. Of that relaxation, 0.46 eV is the correction for the cell's size, mostly for the ions' polarisation beyond it. The motion and its forces are only those within the cell. By the forces that set off that motion, the phonons' mean energy is 69 meV, and so the Huang–Rhys factor is 16. That makes the band 0.64 eV wide at half its height in the cold, and 0.69 eV at 300 K. The two states' parabolas cross 4.3 eV up, which is the classical barrier to capture without light. Any error in HSE06's gap passes into these energies.", "A hole traps itself beside it by 0.80 eV, and in the perfect crystal by 0.79 eV, so the defect hardly binds it, and the energy and levels at a charge of +1 aren't counted.", "These numbers aren't settled, and are only for information. With the Fermi level at the valence-band top, the formation energy came out at −0.38 eV at a charge of +1 and 13.02 eV at −2. A localised carrier's energy is from an orbital of the distorted cell without it, and moves with its band edge from r²SCAN to HSE06. Counted from the valence-band top, the runs put the level (+1/0) at 0.80 eV."], "on_the_method": {"known_error": "This sort of defect wasn't checked systematically, but donors' levels deeper than 0.1 eV were 0.4 eV from measured ones on average, and anion vacancies' 0.6 eV; formation energies were 0.5 eV off for Schottky and Frenkel pairs, nearly all in halides, and a like calculation of neutral oxygen vacancies was 0.8 eV off."}}, "run_times": {"this_property": ["Our DFT code, r²SCAN single point (10 atoms, 98 k-points): 5 s on 4 vCPUs (AMD EPYC).", "Our DFT code, HSE06 single point with band energies (10 atoms, 4×4×4 k-mesh, bands at 2 k-points): 18 s on 16 vCPUs (AMD EPYC).", "Our DFT code, r²SCAN single point with band energies (10 atoms, 196 k-points, bands at 4 k-points): 7 s on 4 vCPUs (AMD EPYC).", "Our DFT code, r²SCAN DFPT Γ-point phonons, permittivity and Born charges with their ground state (10 atoms, 98 k-points, further k-points of its own for the field's response): 14 s on 16 vCPUs (AMD EPYC).", "pydefect, finite-size charge corrections, 15 runs: 2 to 3 s each on 4 vCPUs, summing to 34 s.", "Its runs, timed or not, include those on the perfect crystal, and any on an element, but not those behind its hull of competing phases."]}}